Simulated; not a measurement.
{"formula": "Ni4Ge3Si", "space_group": "P2_1/m", "property": "dilute substitutional solute", "of": {"solute": "Pd"}, "method": {"name": "r²SCAN supercell, relaxed in a fixed cell and corrected for its strain", "program": "dft", "known_error": "In pure non-magnetic metals, plain r²SCAN missed 22 measured heats of solution by 0.13 eV on average and up to 0.5, 32 changes of volume by 0.6 Å³ and up to 3.8, with transition metals' the worst, and 18 bindings with a vacancy by 0.07 eV and up to 0.2, and all three heats at saturation were 0.3 to 0.7 eV too high; no compound was checked."}, "notes": ["One atom of Pd took the place of one of Ni or Ge or Si in a supercell of 96 atoms that repeats every 10.6 Å, and the atoms were relaxed in the fixed cell. Each of eight unlike sites was calculated.", "No site between the atoms was calculated. Each relaxation kept its starting symmetry, so a lower form with less would have been missed. Zero-point motion and the entropy of vibrations are left out.", "An element's sites are numbered in the order in which the structure lists them."], "values": {"replaces": "Ni", "site": ["Ni", "2e", 0.001, 0.25, 0.0984], "heat_of_solution_from_its_element_eV": -0.55, "chemical_potential_of_the_replaced_atom_for_that_heat_from_its_element_eV": -0.53, "heat_of_solution_at_saturation_eV": 0.33, "change_of_volume_Å3_per_solute_atom": 5.6}, "structure": {"cell": {"a": 5.28, "b": 3.406, "c": 11.514, "beta": 90.03}, "sites": [["Ni", "2e", 0.001, 0.25, 0.0984], ["Ni", "2e", 0.482, 0.25, 0.1567], ["Ni", "2e", 0.502, 0.25, 0.6577], ["Ni", "2e", 0.9933, 0.25, 0.5986], ["Ge", "2e", 0.3103, 0.25, 0.4579], ["Ge", "2e", 0.3122, 0.25, 0.9554], ["Ge", "2e", 0.8114, 0.25, 0.2903], ["Si", "2e", 0.8144, 0.25, 0.7921]], "relaxed_in": "r²SCAN", "starting_structure": "an ordered model of a disordered alloy, made by putting other elements into a structure from the Materials Project or the Crystallography Open Database and relaxing it with the learned potential PET-OMat"}, "ground_state": {"method": "r²SCAN", "program": "dft", "energy_above_hull_meV_per_atom": 21, "magnetic_order": "none"}, "notes_on_the_results": {"notes": ["Its heat of solution on Ni1 is −0.55 eV, counted from fcc Pd (space group Fm-3m, ferromagnetic in r²SCAN, unlike the real metal; the moments lower it by about 10 meV per atom), so dissolving it gives off heat. That is for the growth of the host that favours the solute most, with a chemical potential, counted from the element at 0 K, of −0.53 eV for Ni, in equilibrium with elemental Ge and solid Ni₂Si from the Materials Project. It would be −0.53 eV on Ni3, −0.53 eV on Ni2, −0.51 eV on Ni4, 0.76 eV on Ge2, 0.76 eV on Si, 0.93 eV on Ge1 and 0.94 eV on Ge3, in the growth that favours each. At saturation the heat on Ni1 is 0.33 eV, with chemical potentials, counted from the elements at 0 K, of −0.88 eV for Pd and −0.53 eV for Ni, in equilibrium with elemental Ge, solid NiGe from the Materials Project and solid NiPdSi (structure by analogy). That heat depends on how stable solid NiPdSi really is, for which only a predicted structure was used. The higher that is, the less dissolves. The host lies 21 meV per atom above its competing phases, which set the chemical potentials. Its own atoms' are on average that much higher, and one element's may be several times that, which would shift the heats.", "Relaxing moves the nearest atoms: 4 Ge by 0.10 Å outwards on average; 2 Si by 0.08 Å outwards on average; 1 Ni by 0.04 Å outwards. By the cell's stress and the host's bulk modulus, each atom of Pd would swell the crystal by 5.6 Å³, or 43% of a mean atom's volume. The Pd has next to no moment."]}, "run_times": {"this_property": ["Choice of a supercell: 3 s on 16 vCPUs (AMD EPYC).", "r²SCAN single point, 19 runs: from 22 s (16 atoms, 720 k-points) to 9.6 min (96 atoms, 120 k-points) on 16 vCPUs, summing to 2.1 h.", "r²SCAN relaxation in a fixed cell, 16 runs (96 atoms, 3×3×3 k-mesh): from 3.2 min (4 steps) to 7.2 min (5 steps) on 16 vCPUs (AMD EPYC), summing to 68 min.", "Together these used 52 vCPU-hours.", "Its runs, timed or not, include those on the perfect crystal, but not any shared ones behind its elements' energies and its competing phases."]}}